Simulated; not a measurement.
{"formula": "Ba3FeGe5O14", "space_group": "C2", "property": "orbital make-up of the electronic states", "method": {"name": "r²SCAN+U (U = 2.5 eV on Fe), with Löwdin's projections of the states", "program": "our DFT code", "known_error": "In our tests on eleven compounds of Cr to Ni, VASP's U, which acts on other orbitals than our DFT code's, gave the d states 1 to 9 points more of the valence edge, in one made the lowest empty state another band's, and moved the d states' centre up by up to 0.4 eV and the anion's p down by up to 0.6 in the five where those were compared, while another choice of orbitals often changes a share by 10 to 60% of itself."}, "notes": ["Our DFT code projects the states on free atoms' orbitals, made orthogonal by Löwdin's method, and our own script averages over energy, so counts and shares are approximate.", "A shell's centre is the mean energy of the middle 80% of its filled states, over all its element's atoms, and its marks are the means around their 10% and 90% points. Its count includes its share of the bonds, so a formally empty shell has one too.", "What a shell has below the lowest energy that is counted, as in the 2s bands of N, O and F, is left out, so its count can be short.", "Energies are from the valence-band top, and states are counted down to −12 eV, or −17 for Ba 5p and Ge 4s. A shell may have gaps between its marks, so its centre is a mean and needn't be a level. Weight in a distant band can pull a mark far out, and the centre too.", "The U lowers the filled states of the shell that it acts on and raises the empty ones, so these figures depend on its size.", "The shares of the highest filled and the lowest empty state are means over any states that are degenerate with them. Those within 0.3 eV can differ, since a flatter band nearby can outweigh that state.", "The empty d shell of Ba is projected on for the shares, and not for the counts.", "The d shell of Ba is wide enough to take in part of the neighbours' states, so its weight in the filled states can be too high.", "These states are calculated without spin–orbit coupling, which would split Ba 5p.", "The remaining notes are on the crystal's structure and ground state.", "The crystal's structure is within 0.1 Å of space group P321.", "In our tests on oxides, the gap in r²SCAN with a U missed measured ones by 0.5 eV on average, and was about as often too wide as too narrow.", "r²SCAN+U can choose the wrong magnetic order, or give one to a crystal that really has none.", "With a U, an order of the d orbitals can distort a crystal far more than it really does."], "caution": "Some of these results are doubtful; see the notes after them.", "structure": {"cell": {"a": 14.753, "b": 8.487, "c": 5.372, "beta": 90.23}, "sites": [["Ba", "2a", 0, 0, 0], ["Ba", "4c", 0.2061, 0.3806, 0.9998], ["Fe", "2a", 0, 0.5851, 0], ["Ge", "2b", 0, 0.3392, 0.5], ["Ge", "4c", 0.1251, 0.7109, 0.4986], ["Ge", "4c", 0.1664, 0.0871, 0.5052], ["O", "4c", 0.0558, 0.7566, 0.2519], ["O", "4c", 0.0578, 0.4178, 0.2527], ["O", "4c", 0.0797, 0.2006, 0.6489], ["O", "4c", 0.1141, 0.5817, 0.7412], ["O", "4c", 0.153, 0.8996, 0.6492], ["O", "4c", 0.1665, 0.0866, 0.1884], ["O", "4c", 0.2336, 0.661, 0.3494]], "relaxed_in": "r²SCAN+U (U = 2.5 eV on Fe)", "starting_structure": "a calculated one from the Materials Project"}, "values": {"filled_shells": {"Ba 5p": {"electrons_per_atom": 5.9, "centre_eV": -12.52, "lower_mark_eV": -12.7, "upper_mark_eV": -11.1}, "Fe 3d": {"electrons_per_atom": 6.2, "centre_eV": -3.32, "lower_mark_eV": -5.8, "upper_mark_eV": -0.3}, "Ge 4s": {"electrons_per_atom": 0.5, "centre_eV": -9.37, "lower_mark_eV": -11.0, "upper_mark_eV": -6.7}, "Ge 4p": {"electrons_per_atom": 1.0, "centre_eV": -6.29, "lower_mark_eV": -8.3, "upper_mark_eV": -4.1}, "O 2p": {"electrons_per_atom": 5.0, "centre_eV": -4.56, "lower_mark_eV": -7.7, "upper_mark_eV": -2.7}}, "shares_within_0.3_eV_of_the_valence_band_top_percent": {"Fe 3d": 90, "O 2p": 7, "Ge 4s": 1, "Ba 5d": 1, "Ge 4p": 1, "the rest": 1}, "shares_within_0.3_eV_of_the_conduction_band_bottom_percent": {"Ge 4s": 22, "O 2p": 15, "Fe 3d": 2, "Ge 4p": 1, "Ba 5d": 1, "the rest": 60}, "shares_of_the_highest_filled_state_percent": {"Fe 3d": 88, "O 2p": 10, "Ba 5d": 1, "the rest": 1}, "shares_of_the_lowest_empty_state_percent": {"Ge 4s": 21, "O 2p": 13, "Fe 3d": 1, "Ba 5d": 1, "the rest": 64}, "other_spins_edge_below_the_valence_band_top_eV": 1.29, "other_spins_edge_above_the_conduction_band_bottom_eV": 0.0, "top_and_bottom_have_opposite_spins": true}, "ground_state": {"method": "r²SCAN+U", "program": "our DFT code", "energy_above_hull_meV_per_atom": 11, "magnetic_order": "ferromagnetic", "kind_of_order_is_decided_in_this_method": false}, "notes_on_the_results": {"notes": ["The highest energy at which Ba 5p holds most of the states is −12.27 eV, and the next band begins 1.30 eV above that.", "The rest of the states lies in shells that aren't named, such as most elements' outer s, or in no orbital, as between the atoms. At the conduction-band bottom it is so large that the named shells are a poor description. Most metals' empty p shells aren't projected on, so their neighbours' counts and shares take in part of that weight.", "The remaining notes are on the crystal's structure and ground state.", "The crystal's relaxation began in space group P321 with 23 atoms in the primitive cell, and didn't keep that symmetry.", "The magnetic order is undecided, since the lowest states are too close to rank with confidence.", "The gap depends on the order: in r²SCAN+U and on the same k-points, another state, with opposed spins and no net moment, has a gap that is 0.07 eV wider.", "The electrons with a U may settle in several states, and this is the lowest that a search found in this cell."]}, "run_times": {"this_property": ["Our DFT code, r²SCAN+U single point with density of states, 2 runs (23 atoms, 80 k-points, 704-point k-mesh for the density of states, spin-polarised): 3.5 to 3.8 min each on 16 vCPUs (AMD EPYC).", "Of these, the runs added for the analysis of the shells (methods run: r²SCAN+U) used 61 vCPU-minutes.", "Of these, the runs added for the analysis of the band edges (methods run: r²SCAN+U) used 56 vCPU-minutes.", "A calculation may also rest on runs that weren't added for it."]}}